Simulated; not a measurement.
{"property": "capture of carriers at a defect's level", "host": "α-quartz SiO₂", "formula": "SiO2", "space_group": "P3_221", "defect": "B on a site of Si next to a vacancy of O", "symbol": "B_Si–v_O", "level": "(0/-1)", "series": ["Capture at the levels of B_Si–v_O in α-quartz SiO₂", "Capture at the (0/-1) level of B_Si in α-quartz SiO₂, alone and with a neighbouring defect", "Capture at the (0/-1) level of v_O in α-quartz SiO₂, alone and with a neighbouring defect"], "method": "Every value is calculated by DFT, and not measured, in our plane-wave PAW DFT code. Each is under its method's name: the screened hybrid HSE06; DD-r²SCAN, which is r²SCAN with a share of 1/ε∞ = 0.417 of unscreened exact exchange; the middle-range hybrid HISS; or plain r²SCAN, whose gap is too narrow. The cell has 144 sites, on r²SCAN's lattice, with one mean-value k-point and smooth cutoffs centred on 510 eV (HSE06 and HISS) and 540 eV (DD-r²SCAN and r²SCAN). Each charge's start came from a search of many sites, shapes and spins in r²SCAN and HSE06, on an earlier build. HSE06 relaxed those starts. To find two states that a downhill path joins, one charge's structure is then given the other charge and relaxed. Each method relaxed both states at those spins, and followed each along the line through the minima, with closed shells kept unpolarised. Lower electronic states were searched for at both minima's structures, and not at the other points. The points take a looser SCF tolerance than the default, which moved a test's energy by under 0.2 meV. Where the carrier leaves its orbital on the defect, the difference of the two curves is extended as a straight line. Levels have Kumagai and Oba's correction (Phys. Rev. B 89, 195205), and count from that method's own band edges. The ions beyond the cell are added, as a second vibration that a point charge displaces, to the relaxation energies, Huang–Rhys factors, light, barriers and cross-sections. Cross-sections follow Alkauskas, Yan and Van de Walle (Phys. Rev. B 90, 075202), on each method's anharmonic curves. All take HSE06's electron–phonon coupling with the bands within 26 meV of the edge, uncorrected for the cell's charge, and a point charge's Sommerfeld factor at HSE06's harmonic mean mass. That analysis is by our own code. There is no spin–orbit coupling, dispersion term, vibrational entropy or narrowing of the gap by vibrations.", "lab_check": {"result": "This kind missed most of the marks that were set before it was compared with measurements. Only its levels passed. The figures are HSE06's, mostly for Si, Ge and GaN, and no gate oxide or silicon nitride was checked.", "levels": "Passed in HSE06 and DD-r²SCAN, and missed in the other two. 55 of 57 were found, and missed by 0.13 eV on average (10% of the gap), and by up to 0.67. DD-r²SCAN's missed by 0.13, HISS's by 0.18 and r²SCAN's by 0.28. Differences within a host missed by 0.14 eV, which is 90% of their mean size, though those over 0.2 eV had the right sign in 93% of pairs. The only three in oxides (Ga₂O₃ and ZnO) were all about 0.4 eV too shallow (34 to 71% of their depth). HSE06's gaps of GaN and AlN are 8% too narrow, and the other hybrids' 5 to 16% too wide. Oxides' gaps may be further off.", "relaxation_energies": "Missed. 20 were too large by 0.17 eV on average (53% of the measured mean), as an offset and not a factor, and the other hybrids' were larger still. In GaN about 0.07 eV of that comes from how the measured ones are defined. Changes within a host were good to 28%, and those over 0.1 eV had the right sign in 96% of pairs. Ten phonon energies were 37% too low, largely as they leave out the ions beyond the cell.", "light": "Missed. All 16 energies were too low, by 0.45 eV on average (17%; DD-r²SCAN's missed by 12% and HISS's by 11%) and by up to 1.3 in ZnO, though changes over 0.2 eV within a host all had the right sign. Ten widths in GaN were within 11% on average, but their order was unreliable.", "cross_sections": "Missed badly. 30 of 44 got a value. The 16 that release under three times their relaxation energy were off by a median factor of 10, and by up to 10⁵. The other 14 were off by a median factor of about 6,000, and by up to 10¹⁰ or more, nearly all too low, as were all 7 at attractive centres.", "barriers": "Missed. The cross-sections' own had a value for only 11, which missed by 0.02 eV on average, or as much as their size. Of the 16 classical barriers on the curves, 8 were under 0.1 eV, and the rest were 0.12 to 2.3 eV. So a high barrier or a small cross-section here doesn't show that the real capture is slow."}, "known_error": "A random sample, of 69 levels of 25 defects, was repeated in HSE06 in a cell about twice as large, at one k-point. In gaps over 2 eV the levels moved by 0.3% of the gap on average, the relaxation energies by 1.5% of their mean and the barriers by 5% of theirs. In narrower gaps those were 1.3%, 7% and 27%, the last mostly in a few cases. Cross-sections typically moved under twofold, but at worst by over 10⁵ (in Ge). By the later, fuller set of those repeats, about one in nine distances between the minima, and one in seven Huang–Rhys factors, moved by 10% or more. Searching 26 crossings in all coordinates changed their barriers by about 20% of their mean, and lowered 5 by over 0.1 eV. In a small cell, VASP's HSE06 repeated 172 sums of the two relaxation energies to 0.3% of their mean in the wider gaps, and to 0.5% in the narrower. In one more it ended in another electronic state, and was 55% higher. A barrier that rests on an extended curve is rough. Searching 61 defects again, with three times the random moves, found a lower state at 7 of their 183 stable charges (4%).", "definitions": "Q is the mass-weighted distance along the straight line from the higher charge's minimum (x = 0) to the lower's (x = 1). A charge's relaxation energy is its energy at the other's structure above its own minimum. Its phonon energy is from the cell's curvature along Q about that minimum, and its Huang–Rhys factor counts the phonons in its relaxation. A barrier on the curves is the least classical energy at which the two states meet, with the carrier at its band's edge. Tunnelling or a crossing off the line can make a real activation energy far lower, and a repulsive centre's field adds to it. Marcus's is (released − λ)²/4λ, for the mean relaxation energy λ, where the two are within twofold. A capture is inverted if it releases more than the final charge's relaxation energy. Light's energies are vertical ones, between the level and that band's edge. They're given where they lie in the gap and both charges keep the carrier on the defect, and don't show that it glows. A width is at half height, for a Gaussian. It takes one vibration along the line for all those in the cell, and so is narrower than they would give wherever soft and stiff ones both take part. A cross-section is for direct capture by many phonons alone, into one final structure, and is the coefficient over √(3kT/m), with the density-of-states mass. It leaves out capture through excited or hydrogen-like states, other vibrations, Auger capture and light, so a real one can be far larger. The carrier is taken to be in its band, though many oxides trap holes by themselves. A host's atom between the sites, with an empty site beside it, has sometimes just swung aside by about 1 Å, with its bonds whole. A small v is a vacancy.", "notes_with_values_in_HSE06_unless_they_name_another_method": ["Some of these results are doubtful; see the notes after them."], "band_gap_eV": {"HSE06": 7.82, "DD-r²SCAN": 10.58, "HISS": 8.97, "r²SCAN": 6.61}, "level_above_valence_band_eV": {"HSE06": 5.24, "DD-r²SCAN": 7.27, "HISS": 6.06, "r²SCAN": 4.47}, "distance_between_the_minima_u½Å": {"HSE06": 7.27, "DD-r²SCAN": 7.75, "HISS": 7.69, "r²SCAN": 7.19}, "longest_move_of_an_atom_Å": {"HSE06": 0.91, "DD-r²SCAN": 0.94, "HISS": 0.95, "r²SCAN": 0.92}, "part_of_each_relaxation_energy_from_ions_beyond_the_cell_eV": 0.33, "states": [{"charge": 0, "net_spin_μB": 1, "structure_in_HSE06": "One B lies 0.57 Å from a 4-fold site of Si, with 3 O at 1.36 to 1.37 Å. A 2-fold site of O is empty, 2.18 Å from the B.", "relaxation_energy_eV": {"HSE06": 2.95, "DD-r²SCAN": 3.33, "HISS": 3.24, "r²SCAN": 2.85}, "phonon_energy_meV": {"HSE06": 22, "DD-r²SCAN": 22, "HISS": 22, "r²SCAN": 22}, "Huang_Rhys_factor": {"HSE06": 120.0, "DD-r²SCAN": 140.0, "HISS": 130.0, "r²SCAN": 120.0}}, {"charge": -1, "net_spin_μB": 0, "structure_in_HSE06": "One B lies 0.37 Å from a 4-fold site of Si, with 3 O at 1.45 to 1.47 Å and 1 Si at 2.27 Å. A 2-fold site of O is empty, 1.29 Å from the B.", "relaxation_energy_eV": {"HSE06": 1.82, "DD-r²SCAN": 1.82, "HISS": 1.94, "r²SCAN": 1.69}, "phonon_energy_meV": {"HSE06": 31, "DD-r²SCAN": 31, "HISS": 33, "r²SCAN": 30}, "Huang_Rhys_factor": {"HSE06": 50.0, "DD-r²SCAN": 51.0, "HISS": 52.0, "r²SCAN": 47.0}}], "electron_capture": {"reaction": "B_Si–v_O(0) + e⁻ → B_Si–v_O(-1)", "centre": "neutral", "energy_released_eV": {"HSE06": 2.59, "DD-r²SCAN": 3.31, "HISS": 2.91, "r²SCAN": 2.14}, "barrier_on_the_curves_eV": {"r²SCAN": 0.08}, "Marcus's_barrier_eV": {"HSE06": 0.0, "DD-r²SCAN": 0.05, "HISS": 0.01, "r²SCAN": 0.0}, "emitted_light_eV": {"HSE06": 0.76, "DD-r²SCAN": 1.49, "HISS": 0.97, "r²SCAN": 0.44}, "its_width_at_0_K_eV": {"HSE06": 0.52, "DD-r²SCAN": 0.52, "HISS": 0.52}, "absorbed_light_that_frees_the_carrier_eV": {"HSE06": 5.53, "DD-r²SCAN": 6.64, "HISS": 6.14, "r²SCAN": 4.99}, "doubts_on_the_cross_section": "With the coupling at B_Si–v_O(0) instead, HSE06 gives 6.5e-17 cm². A value over 8.7e-14 cm² passes what s-wave scattering allows at 300 K, so it only shows that the capture is very fast.", "direct_multiphonon_cross_section_at_300_K_cm²": {"HSE06": 1.7e-14, "DD-r²SCAN": 6.5e-18, "HISS": 2.9e-15, "r²SCAN": 1.7e-13}, "its_range_among_the_hybrids_in_decades": 3.4, "in_HSE06": {"coupling_eV_per_u½Å": 0.099, "coupling_taken_at": "B_Si–v_O(-1)", "Sommerfeld_factor_at_300_K": 1.0, "coefficient_at_300_K_cm³_per_s": 2.8e-07, "cross_section_cm²": {"150 K": 1.7e-14, "450 K": 2e-14}, "its_activation_energy_near_300_K_eV": 0.01}}, "hole_capture": {"reaction": "B_Si–v_O(-1) + h⁺ → B_Si–v_O(0)", "centre": "attractive", "energy_released_eV": {"HSE06": 5.24, "DD-r²SCAN": 7.27, "HISS": 6.06, "r²SCAN": 4.47}, "barrier_rests_on_an_extended_curve_in": "DD-r²SCAN", "barrier_on_the_curves_eV": {"DD-r²SCAN": "over 2.5"}, "Marcus's_barrier_eV": {"HSE06": 0.85, "DD-r²SCAN": 2.14, "HISS": 1.17, "r²SCAN": 0.53}, "emitted_light_eV": {"HSE06": 2.29, "DD-r²SCAN": 3.94, "HISS": 2.83, "r²SCAN": 1.62}, "its_width_at_0_K_eV": {"HSE06": 0.65, "DD-r²SCAN": 0.69, "HISS": 0.67, "r²SCAN": 0.62}, "absorbed_light_that_frees_the_carrier_eV": {"HSE06": 7.06, "DD-r²SCAN": 9.09, "HISS": 8.01, "r²SCAN": 6.16}, "doubts_on_the_cross_section": "An attractive centre often captures much faster through its hydrogen-like states.", "direct_multiphonon_cross_section_at_300_K_cm²": {"HSE06": 1.4e-21, "DD-r²SCAN": "under 1e-24", "HISS": 1.8e-24, "r²SCAN": 3.8e-18}, "in_HSE06": {"coupling_eV_per_u½Å": 0.0044, "coupling_taken_at": "B_Si–v_O(0)", "Sommerfeld_factor_at_300_K": 63.0, "coefficient_at_300_K_cm³_per_s": 7.9e-15, "cross_section_cm²": {"150 K": 6.1e-22, "450 K": 4.5e-21}, "its_activation_energy_near_300_K_eV": 0.06}}, "agreement_between_methods": {"the_level_lies": {"in the gap's upper half": "HSE06, DD-r²SCAN, HISS and r²SCAN"}, "the_lower_barrier_on_the_curves_is": {"the electron's": "HSE06, DD-r²SCAN, HISS and r²SCAN"}, "the_electron's_capture_is": {"inverted": "HSE06, DD-r²SCAN, HISS and r²SCAN"}, "the_hole's_capture_is": {"inverted": "HSE06, DD-r²SCAN, HISS and r²SCAN"}, "range_of_λ_among_the_hybrids_as_percent_of_its_mean": 8}, "atoms_in_HSE06": {"orbital_that_takes_the_carrier": "By Löwdin's projections at x = 0.5 and one k-point, which can make like atoms differ, it has 58% on Si1 (mostly p), 11% on B1 (mostly p) and 6% on O4 (mostly p), and 1% on the half of the atoms that is furthest from the defect.", "bonds_and_near_distances_that_change_most_Å_from_0_to_-1": ["Si1–B1 3.603 → 2.266", "O3–B1 1.368 → 1.471", "O2–B1 1.364 → 1.463", "O1–B1 1.360 → 1.447", "O5–Si1 1.622 → 1.687", "Si1–O4 1.625 → 1.671"], "shortest_distances_between_a_vacancy's_neighbours_Å": ["Si–B 3.60 → 2.27 (3.06 in the perfect crystal)"], "columns": "atom | place at x = 0, in Å from the defect's middle | move to x = 1, in Å | moments at x = 0 and 1, in μB | Bader charges likewise", "nearest_atoms": ["B1 | 0.68 0.33 -0.79 | -0.68 -0.27 0.54 | 0.03 0.00 | 2.45 1.98", "O1 | 1.59 0.40 0.22 | -0.39 -0.17 0.32 | 0.01 0.00 | -1.67 -1.67", "O2 | -0.08 1.43 -1.04 | -0.23 -0.10 0.15 | 0.01 0.00 | -1.66 -1.66", "O3 | 0.50 -0.80 -1.54 | -0.34 -0.20 0.28 | 0.01 0.00 | -1.66 -1.66", "Si1 | -2.14 -0.09 1.41 | 0.33 -0.03 -0.30 | 0.67 0.00 | 2.55 2.25", "O4 | -2.07 1.02 2.59 | 0.23 -0.02 -0.25 | 0.08 0.00 | -1.67 -1.68", "O5 | -2.73 -1.47 2.05 | 0.33 0.01 -0.08 | 0.06 0.00 | -1.68 -1.68"]}, "curves_in_HSE06": {"columns": "x | Q in u½Å | the cell's energy in eV above its own minimum, of B_Si–v_O(0) | of B_Si–v_O(-1). Brackets mark a point that the curve leaves out, as one charge's electrons are changing their state there or before it, and a dash one that wasn't obtained.", "points": ["-0.87 | -6.30 | 2.601 | 5.245", "-0.64 | -4.68 | 1.407 | 3.849", "-0.43 | -3.11 | 0.610 | 2.808", "-0.21 | -1.56 | 0.149 | 2.040", "0.00 | 0.00 | 0.000 | 1.489", "0.12 | 0.91 | 0.048 | 1.238", "0.25 | 1.82 | 0.189 | 1.018", "0.38 | 2.73 | 0.415 | 0.813", "0.50 | 3.64 | 0.718 | 0.612", "0.62 | 4.55 | 1.090 | 0.413", "0.75 | 5.45 | 1.524 | 0.223", "0.88 | 6.36 | 2.024 | 0.069", "1.00 | 7.27 | 2.614 | 0.000", "1.19 | 8.65 | 3.817 | 0.282", "1.26 | 9.19 | 4.485 | 0.639", "1.36 | 9.90 | (5.627) | 1.464", "1.45 | 10.52 | – | 2.678"]}, "host_crystal": {"primitive_cell_Å": ["4.9192 0.0000 0.0000", "-2.4596 4.2602 0.0000", "0.0000 0.0000 5.4160"], "supercell_matrix": [[-2, 1, 0], [-2, -3, 0], [2, 1, 2]], "nearest_image_Å": 13, "means_over_directions_in_r²SCAN": {"optical_permittivity": 2.4, "static_permittivity": 4.5, "mean_longitudinal_optical_phonon_meV": 124}, "masses_of_one_band_and_valley_in_HSE06": {"electron": {"density_of_states": 0.49, "harmonic_mean": 0.49}, "hole": {"density_of_states": 4.2, "harmonic_mean": 3.0}}}, "notes_on_the_results": {"notes_with_values_in_HSE06_unless_they_name_another_method": ["In the search for starts this pair at -1 lay above its separated parts at every Fermi level, so there it isn't bound, and would last only while they can't move.", "In HSE06, DD-r²SCAN, HISS and r²SCAN an atom moves by over 0.6 Å, so one straight vibration describes the change only roughly.", "In DD-r²SCAN, HISS and r²SCAN the carrier moves to other atoms on the way to the valence band, and the curves follow it. Its first orbital might give a lower barrier.", "A level that involves a strongly relaxed state can depend on the cell. "]}, "run_times": ["HSE06 relaxation and search for lower electronic states in our DFT code, 3 runs (143 atoms): 14 to 20 s each on one H200.", "HSE06 in our DFT code: both charges' relaxations, the points of both curves, and the searches for lower electronic states (143 atoms): 116 s on one H200.", "HSE06 relaxation of the perfect supercell, and band edges in the primitive cell, in our DFT code (144 atoms): 15 s on one H200.", "HSE06 electron–phonon couplings with the band edges in our DFT code (143 atoms): 96 s on one H200.", "DD-r²SCAN in our DFT code: both charges' relaxations, the points of both curves, and the searches for lower electronic states (143 atoms): 198 s on one H200.", "DD-r²SCAN relaxation of the perfect supercell, and band edges in the primitive cell, in our DFT code (144 atoms): 14 s on one H200.", "HISS in our DFT code: both charges' relaxations, the points of both curves, and the searches for lower electronic states (143 atoms): 191 s on one H200.", "HISS relaxation of the perfect supercell, and band edges in the primitive cell, in our DFT code (144 atoms): 24 s on one H200.", "r²SCAN in our DFT code: both charges' relaxations, the points of both curves, and the searches for lower electronic states (143 atoms): 463 s on 32 vCPUs (Intel Xeon).", "r²SCAN relaxation of the perfect supercell, and band edges in the primitive cell, in our DFT code (144 atoms): 10 s on 32 vCPUs (AMD EPYC)."]}